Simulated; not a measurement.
{"formula": "Ba2ZnBi2", "space_group": "Cmc2_1", "property": "electric field gradients and quadrupole couplings", "method": {"name": "r²SCAN+rVV10", "program": "dft", "known_error": "In our tests on 74 crystals, 83 quadrupole couplings of various elements lay typically 10% from the measured ones, and within 25% four times in five, though small ones can be far off."}, "notes": ["The gradients are for atoms at rest. Vzz is the tensor's principal value of largest size. A coupling is the size of eQVzz/h, for the isotope's tabulated quadrupole moment Q (Stone, IAEA, INDC(NDS)-0833, 2021, and for Bi arXiv:2503.19488). A site's number counts its element's sites in the structure's order. The gradients are calculated with harder PAW data than usual, which can change the gradients at elements other than Bi by about a tenth.", "Spin–orbit coupling is left out, which can move the gradients at and beside Bi. In our tests it moved some heavy elements' by next to nothing, and Bi's in Bi₂Se₃ by over half.", "The remaining notes are on the crystal's structure and ground state.", "Without spin–orbit coupling, the gap in r²SCAN+rVV10 of a compound of Pb, Bi or Po can be far wider than the real one, as it is in PbTe and Bi₂Te₃.", "With spin–orbit coupling a gap in r²SCAN+rVV10 is usually too narrow, so it needn't be nearer the real one than the gap without."], "caution": "Some of these results are doubtful; see the notes after them.", "structure": {"cell": {"a": 4.893, "b": 18.263, "c": 8.443}, "sites": [["Ba", "4a", 0, 0.0291, 0], ["Ba", "4a", 0, 0.2103, 0.3168], ["Zn", "4a", 0, 0.4143, 0.1463], ["Bi", "4a", 0, 0.1619, 0.7154], ["Bi", "4a", 0, 0.4344, 0.7917]], "relaxed_in": "r²SCAN+rVV10", "starting_structure": "a calculated one from the Open Quantum Materials Database"}, "values": {"sites": {"Ba1": {"Vzz_1e21_V_per_m2": 4.38, "asymmetry": 0.34, "isotope": "137Ba", "quadrupole_coupling_size_MHz": 25.0, "highest_NQR_line_MHz": 12.7}, "Ba2": {"Vzz_1e21_V_per_m2": 7.03, "asymmetry": 0.46, "isotope": "137Ba", "quadrupole_coupling_size_MHz": 40.1, "highest_NQR_line_MHz": 20.8}, "Zn": {"Vzz_1e21_V_per_m2": -1.84, "asymmetry": 0.59, "isotope": "67Zn", "quadrupole_coupling_size_MHz": 5.44, "highest_NQR_line_MHz": 1.54}, "Bi1": {"Vzz_1e21_V_per_m2": -40.6, "asymmetry": 0.82, "Vzz_axis": "at 85° to its shortest bond (to Zn)", "isotope": "209Bi", "quadrupole_coupling_size_MHz": 415, "highest_NQR_line_MHz": 65.2}, "Bi2": {"Vzz_1e21_V_per_m2": -52.7, "asymmetry": 0.81, "Vzz_axis": "along a", "isotope": "209Bi", "quadrupole_coupling_size_MHz": 538, "highest_NQR_line_MHz": 84.7}}}, "ground_state": {"method": "r²SCAN+rVV10", "program": "dft", "energy_above_hull_meV_per_atom": 55, "magnetic_order": "none"}, "notes_on_the_results": {"notes": ["By Löwdin's projections, Bi1's p orbital along the axis of Vzz holds 1.42 electrons, and the two across it 1.34 each on average; Bi2's p orbital along the axis of Vzz holds 1.38 electrons, and the two across it 1.30 each on average. These counts move charge from anions to cations, so they compare only between sites with like neighbours, and to about 0.03 electron. In our tests an imbalance of under 0.2 electron followed the gradient poorly.", "Where the asymmetry is near 1, Vzz's sign and axis say little.", "The remaining notes are on the crystal's structure and ground state.", "The crystal lies 55 meV per atom above another structure of this formula, a measured one (COD 4315627) in space group Ibam."]}, "run_times": {"this_property": ["r²SCAN+rVV10 single point with electric field gradients (10 atoms, 144 k-points, 800 eV cutoff): 3.2 min on 4 vCPUs (AMD EPYC).", "r²SCAN+rVV10 single point (10 atoms, 144 k-points): 52 s on 4 vCPUs (AMD EPYC).", "Together these used 16 vCPU-minutes."]}}